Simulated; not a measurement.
{"formula": "Sr2Ca6PtAg", "space_group": "Fm-3m", "property": "relaxed structure and formation energy", "method": {"name": "r²SCAN", "program": "our DFT code", "known_error": "On alloys and other crystals with few anions or none in our tests, it missed measured formation enthalpies by 0.05 eV per atom and volumes by 1.5% on average. Its competing phases and elements may have used any of our builds. Put on one zero, their energies agreed within 0.13 meV per atom in nine of ten, but about one magnetic run in fifty ended in another state."}, "notes": ["A learned potential took the relaxation's first steps, and DFT finished it. No distortion of lower symmetry was looked for, except any that an order of spins or orbitals brings, so the crystal may be unstable against one.", "The values with spin–orbit coupling rest on a further run, with no atom moved and the spins started along c. All the others leave it out. In our tests on six compounds, our DFT code and VASP differed by 0.01 eV per atom on average in the coupling's effect on the formation energy.", "The hull is built from a list of measured and predicted phases of these elements, in the same method. Most of those were relaxed by a learned potential and then loosely by DFT, which in a few left the potential's cell as it was.", "In our tests the cohesive energies of 22 transition metals missed by 0.4 eV per atom on average, and a compound carries its elements' errors in proportion.", "The states at the Fermi level are averaged over about 0.1 eV.", "The formation energy is relative to fcc Sr (ferromagnetic in r²SCAN, unlike the real metal; the moments lower that metal by about 8 meV per Sr atom), fcc Ca, fcc Pt and fcc Ag.", "Our list of phases has no other structure of this formula, so none was compared.", "r²SCAN can give a metal moments that are too large, or that the real one lacks, and can choose the wrong order."], "structure": {"cell": {"a": 11.66}, "sites": [["Sr", "8c", 0.25, 0.25, 0.25], ["Ca", "24e", 0.2422, 0, 0], ["Pt", "4a", 0, 0, 0], ["Ag", "4b", 0.5, 0.5, 0.5]], "relaxed_in": "r²SCAN", "before_relaxation": {"source": "a calculated one from the Alexandria database", "space_group": "Fm-3m", "cell": {"a": 11.653}, "sites": [["Sr", "8c", 0.25, 0.25, 0.25], ["Ca", "24e", 0.2424, 0, 0], ["Pt", "4a", 0, 0, 0], ["Ag", "4b", 0.5, 0.5, 0.5]]}}, "values": {"formation_energy_eV_per_atom": -0.295, "energy_above_hull_meV_per_atom": 37, "cohesive_energy_eV_per_atom": 2.76, "band_gap_eV": 0.0, "states_at_fermi_level_per_eV_per_atom": 0.61, "unenhanced_sommerfeld_coefficient_mJ_per_K2_per_mol_of_atoms": 1.45, "density_g_per_cm3": 3.01, "volume_Å3_per_atom": 39.63, "magnetic_order": "ferromagnetic", "kind_of_order_is_decided_in_this_method": true, "net_moment_μB_per_formula_unit": 0.43, "formation_energy_with_spin_orbit_eV_per_atom": -0.284, "band_gap_with_spin_orbit_eV": 0.0, "states_at_fermi_level_with_spin_orbit_per_eV_per_atom": 0.62, "dimensions_of_bonding": 3, "is_polar": false, "nearest_neighbours_Å": {"Ca–Pt": 2.82, "Ca–Ag": 3.01, "Sr–Ca": 4.12}, "neighbours": {"Sr": "12 Ca at 4.12 Å [cuboctahedron]", "Ca": "1 Pt at 2.82 Å, 1 Ag at 3.01 Å (Pt–Ca–Ag 180°), 4 Ca at 3.99 Å and 4 Sr at 4.12 Å", "Pt": "6 Ca at 2.82 Å [octahedron]", "Ag": "6 Ca at 3.01 Å [octahedron]"}, "lowest_mixture_of_other_formulas": [{"formula": "Ca5Pt2", "space_group": "C2/c", "share_of_atoms": 0.35, "formation_energy_eV_per_atom": -0.738, "structure_is_from": "the Materials Project"}, {"formula": "Sr2Ca", "space_group": "P-3m1", "share_of_atoms": 0.3, "formation_energy_eV_per_atom": -0.01, "structure_is_from": "our own calculations"}, {"formula": "Ca3Ag", "space_group": "Pnma", "share_of_atoms": 0.25, "formation_energy_eV_per_atom": -0.178, "structure_is_by_analogy": true}, {"formula": "Ca5Ag3", "space_group": "I4/mcm", "share_of_atoms": 0.1, "formation_energy_eV_per_atom": -0.257, "structure_is_from": "the Materials Project"}], "energy_above_that_mixture_meV_per_atom": 37}, "run_times": {"relaxation_and_ground_state": ["The learned potential PET-MAD, first guess at the structure, which DFT may not use (10 atoms): 18 s on 4 vCPUs (AMD EPYC).", "Our DFT code, r²SCAN single point, 6 runs (10 atoms): from 8 s (5×5×5 k-mesh, light settings) to 59 s (5×5×5 k-mesh, spin-polarised, light settings) on 4 vCPUs (AMD EPYC), summing to 2.5 min.", "Our DFT code, r²SCAN single point (20 atoms, 54 k-points, spin-polarised, light settings): 47 s on 16 vCPUs (AMD EPYC).", "Our DFT code, r²SCAN relaxation, 3 runs (10 atoms): from 7 s (6×6×6 k-mesh, 3 steps) to 16 s (5×5×5 k-mesh, spin-polarised, 5 steps) on 16 vCPUs (AMD EPYC), summing to 38 s.", "Our DFT code, r²SCAN single point with band energies (10 atoms, 6×6×6 k-mesh, bands at 29 k-points, spin-polarised): 20 s on 16 vCPUs (AMD EPYC).", "Our DFT code, r²SCAN single point with density of states (10 atoms, 4×4×4 k-mesh, 8×8×8 k-mesh for the density of states, spin-polarised): 18 s on 16 vCPUs (AMD EPYC).", "Our DFT code, r²SCAN+SOC single point with density of states (10 atoms, 4×4×4 k-mesh, 8×8×8 k-mesh for the density of states): 65 s on 16 vCPUs (AMD EPYC).", "Together these used 61 vCPU-minutes."]}}